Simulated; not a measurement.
{"formula": "SrMg2Ag2Sn2", "space_group": "R-3m", "property": "Bader charges", "method": {"name": "r²SCAN, with Bader's analysis of the density", "program": "our DFT code", "known_error": "In our tests on over 100 crystals, our DFT code's and VASP's mean charges of an element differed by 0.01 e in the median, and by about 0.3 e at most, in perchlorates, where our DFT code's match a calculation with all the electrons."}, "notes": ["A Bader charge is not an oxidation state: in a salt it's usually smaller, and in an alloy it also counts how the atoms share the space.", "Our own script averages the atoms' charges, and gives any maximum of the density on a bond between two like atoms of a non-metal or metalloid to those atoms.", "Electrons between the atoms, as in an electride, count as an atom's unless the density has a maximum there.", "The values leave out spin–orbit coupling."], "values": {"mean_charges_e": {"Sr": 1.4, "Mg": 1.53, "Ag": -0.91, "Sn": -1.32}, "mean_basin_volumes_Å3": {"Sr": 21.7, "Mg": 7.0, "Ag": 27.7, "Sn": 39.7}}, "structure": {"cell": {"a": 4.727, "c": 26.407}, "sites": [["Sr", "3a", 0, 0, 0], ["Mg", "6c", 0, 0, 0.1379], ["Ag", "6c", 0, 0, 0.4398], ["Sn", "6c", 0, 0, 0.2525]], "relaxed_in": "r²SCAN", "starting_structure": "a calculated one from the Alexandria database"}, "ground_state": {"method": "r²SCAN", "program": "our DFT code", "energy_above_hull_meV_per_atom": 8, "magnetic_order": "none"}, "run_times": {"this_property": ["Our DFT code, r²SCAN single point with Bader charges (7 atoms, 578 k-points): 21 s on 4 vCPUs (AMD EPYC)."]}}